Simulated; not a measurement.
{"formula": "GeS2", "space_group": "P2_1/c", "property": "band gap under pressure", "method": {"name": "r²SCAN+rVV10, from cells of slightly less and more volume with the shape and atoms relaxed, at 0 K", "program": "dft", "known_error": "In our tests of r²SCAN on nine mostly stiff crystals without moments, the gap's dE/d ln V was on average 1.0 eV from the measured one and its dE/dP 7 meV per GPa, though a soft crystal's error per GPa can be many times that."}, "notes": ["Its molecules, chains or layers are only weakly bound to one another, so the modulus, and any slope per GPa, is rough.", "The remaining notes are on the crystal's structure and ground state.", "A real form can lie above another if it is made at high pressure or temperature. DFT can also misrank two forms, as r²SCAN puts rutile above anatase, and hcp Co above bcc.", "The gap in r²SCAN+rVV10 is typically 20 to 30% too narrow, by our tests."], "caution": "Some of these results are doubtful; see the notes after them.", "structure": {"cell": {"a": 6.719, "b": 16.122, "c": 11.445, "beta": 90.79}, "sites": [["Ge", "4e", 0.1576, 0.1527, 0.279], ["Ge", "4e", 0.1734, 0.6925, 0.7761], ["Ge", "4e", 0.329, 0.1516, 0.7208], ["Ge", "4e", 0.3399, 0.5026, 0.7045], ["S", "4e", 0.0731, 0.1691, 0.5998], ["S", "4e", 0.1686, 0.6772, 0.2133], ["S", "4e", 0.1763, 0.6091, 0.622], ["S", "4e", 0.2213, 0.0364, 0.3779], ["S", "4e", 0.2727, 0.1129, 0.1053], ["S", "4e", 0.3293, 0.2442, 0.8633], ["S", "4e", 0.3332, 0.0257, 0.8006], ["S", "4e", 0.4202, 0.6677, 0.9019]], "relaxed_in": "r²SCAN+rVV10", "starting_structure": "a measured one from the Crystallography Open Database"}, "values": {"gap_slope_with_pressure_meV_per_GPa": 25.3, "gap_slope_with_log_volume_eV": -0.32, "least_direct_gap_slope_with_log_volume_eV": -0.26, "hydrostatic_bulk_modulus_GPa": 12.7}, "measured": ["Measured on GeS2 (amorphous): bulk modulus 13.5 GPa."], "ground_state": {"method": "r²SCAN+rVV10", "program": "dft", "energy_above_hull_meV_per_atom": 8, "band_gap_eV": 2.72, "magnetic_order": "none"}, "notes_on_the_results": {"notes": ["With 2% less and more volume (steps of 0.02 in ln V), and the shape and atoms relaxed, the pressure changes by +0.27 and −0.23 GPa, which is a bulk modulus of 12.7 GPa. Each 1% of volume changes a by 0.17%, b by 0.16% and c by 0.67%, and the angles too.", "The r²SCAN+rVV10 gap changes by +6 meV when squeezed and by −7 meV when stretched, so dE/d ln V is −0.32 eV and dE/dP is 25.3 meV per GPa.", "The least direct gap changes by +4 meV when squeezed and by −7 meV when stretched, so its dE/d ln V is −0.26 eV and its dE/dP is 20.9 meV per GPa.", "A slope of under 1 eV in the volume is within the method's error, so even its sign is unsure.", "The remaining notes are on the crystal's structure and ground state.", "The crystal lies 8 meV per atom above another structure of this formula, a measured one (COD 1528803) in space group I-42d, whose strongest bonds, judged by their lengths, form a three-dimensional network."]}, "run_times": {"this_property": ["r²SCAN+rVV10 relaxation in a fixed cell, 9 runs (48 atoms, 36 k-points): from 30 s (1 step) to 95 s (7 steps) on 16 vCPUs (AMD EPYC), summing to 11 min.", "r²SCAN+rVV10 single point with band energies, 3 runs (48 atoms, 8 k-points): from 21 s (bands at 23 k-points) to 38 s (bands at 25 k-points) on 16 vCPUs (AMD EPYC), summing to 89 s.", "Together these used 3.3 vCPU-hours."]}}